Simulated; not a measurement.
{"formula": "Y3Ni2Rh7", "space_group": "R-3m", "property": "electric field gradients and quadrupole couplings", "method": {"name": "r²SCAN", "program": "our DFT code", "known_error": "In our tests on 74 crystals, 83 quadrupole couplings of various elements lay typically 10% from the measured ones, and within 25% four times in five, though small ones can be far off."}, "notes": ["The gradients are for atoms at rest. Vzz is the tensor's principal value of largest size. A coupling is the size of eQVzz/h, for the isotope's tabulated quadrupole moment Q (Stone, IAEA, INDC(NDS)-0833, 2021). A site's number counts its element's sites in the structure's order.", "The gradient at Ni is less sure than the known error says. In our repeats of gradients over 0.3 × 10²¹ V/m² that passed our other checks, our DFT code's and VASP's sizes differed by over a quarter at 17 of 48 sites of Ni and 12 of 44 of Ir, against 4% of all others."], "caution": "Some of these results are doubtful; see the notes after them.", "structure": {"cell": {"a": 5.215, "c": 25.161}, "sites": [["Y", "3a", 0, 0, 0], ["Y", "6c", 0, 0, 0.1392], ["Ni", "6c", 0, 0, 0.3333], ["Rh", "3b", 0, 0, 0.5], ["Rh", "18h", 0.1659, 0.8341, 0.2539]], "relaxed_in": "r²SCAN", "starting_structure": "a calculated one from the Alexandria database"}, "values": {"sites": {"Y1": {"Vzz_1e21_V_per_m2": 5.23, "asymmetry": 0.0}, "Y2": {"Vzz_1e21_V_per_m2": 1.18, "asymmetry": 0.0}, "Ni": {"Vzz_1e21_V_per_m2": 1.64, "asymmetry": 0.0, "Vzz_axis": "along c", "isotope": "61Ni", "quadrupole_coupling_size_MHz": 6.42, "highest_NQR_line_MHz": 3.21}, "Rh1": {"Vzz_1e21_V_per_m2": -4.09, "asymmetry": 0.0}, "Rh2": {"Vzz_1e21_V_per_m2": -3.57, "asymmetry": 0.25}}}, "ground_state": {"method": "r²SCAN", "program": "our DFT code", "energy_above_hull_meV_per_atom": 1, "magnetic_order": "none"}, "notes_on_the_results": {"notes": ["By Löwdin's projections, Ni's d orbitals hold 8.80 electrons, and dxy + dx²−y² − (dxz + dyz)/2 − dz² is +0.23, with z along the axis of Vzz. These counts move charge from anions to cations, so they compare only between sites with like neighbours, and to about 0.03 electron. A positive imbalance makes Vzz more positive, but uneven p orbitals, which aren't counted, often outweigh it.", "At Y1, Y2, Rh1 and Rh2, a coarser mesh of k-points may change the gradient by up to a quarter, or by 0.04 × 10²¹ V/m² where it is small."]}, "run_times": {"this_property": ["Our DFT code, r²SCAN single point with electric field gradients (12 atoms, 1,323 k-points): 19 s on 16 vCPUs (AMD EPYC).", "Our DFT code, r²SCAN single point with electric field gradients (12 atoms, 500 k-points): 33 s on 4 vCPUs (AMD EPYC).", "Our DFT code, r²SCAN single point (12 atoms, 500 k-points): 38 s on 4 vCPUs (AMD EPYC).", "Together these used 9.8 vCPU-minutes."]}}